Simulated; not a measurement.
{"step": "BH3* → BH2* + H*", "covered_by": "B*, 26 in the cell, or 23.2 a nm²", "face": "Mo(110)", "about": "Part of a network of reactions for the thermal atomic layer deposition of Mo on itself. The slab was cut from the crystal at rev-vdW-DF2's lattice (a = 3.149 Å), and is 6.7 Å thick, with its lowest 50% of atoms held. In rev-vdW-DF2's tests of this slab with Cl, CO and an adatom, a finer k-mesh than the energies' moved an energy of adsorption by up to 0.03 eV (1.5%), a wider cell (where the site was the same) by 0.02 eV (0.8%), and more held layers by 0.02 eV (0.9%), where the percentages are of those energies' mean size. ", "method": "Plane-wave PAW DFT in our DFT code. rev-vdW-DF2 made the structures and vibrations, from starts that learned potentials proposed, and r²SCAN+rVV10, optB88-vdW and RPBE are single points on those structures. optB88-vdW is close kin to rev-vdW-DF2, so their agreement shows little. RPBE has no dispersion, so it binds large fragments too weakly, to the slab and to each other. A star marks what is adsorbed. Energies are electronic, with no zero-point energy unless they say so. PET-MAD ran with D3 dispersion. The slab is Mo64, with its lowest 32 atoms held, in a cell of 1.12 nm² by 25 Å, with a dipole correction. Its k-mesh is 2×2 shifted for structures and 3×3 for energies, which are extrapolated from a Gaussian smearing of 0.2 eV. Each energy had a search for lower electronic states. rev-vdW-DF2's also tested for a magnet, and the other methods have spin only where it found one. In a bond or a structure the slab's atoms are marked (s) and the layer's (l), and z is from the slab's highest atom under the layer alone. Atoms count as bonded within 1.22 times the sum of their covalent radii plus 0.1 Å, and hollows of different stacking aren't told apart. Wavenumbers are with the slab held still, so by the reduced mass the stretch of a bond to one of its atoms is too low, by up to about half where that atom is much the lighter. The layer is held still too, so the stretch of a heavy atom's bond to one of its light atoms can be several times too low. The layer serves as the surface. Its atoms stay near their places in the lowest arrangement found in which all touch the slab, and none of the slab's moves by over about 1.8 Å. Each energy is taken against that layer alone. Whatever the equation names is added to the whole layer. Whether such a layer would form, or last at a process's temperature, isn't tested here. Each reactant and product is at its lowest found, in a cell of its own with the whole layer.", "the_layer_alone_in_rev-vdW-DF2": {"copies_by_their_bonds": {"B to 3 Mo": 22, "B to 4 Mo": 4}, "contacts_of_bonding_length_between_copies": {"B–B": 40}}, "search": "The learned potential PET-MAD began 18 scans and 40 guesses with the bonds half made, and refined the lowest. DFT tried 3 of its lowest paths, and a lower one may exist. Moves between sites are taken to be faster than the step.", "known_errors": ["Against 15 barriers of small molecules on Ru, Rh, Ir and NiAl, derived from measurements (three are those of functionals that match molecular beams, one of them RPBE), the mean absolute error was 0.41 eV (46% of the mean size) in rev-vdW-DF2, 0.50 (55%) in r²SCAN+rVV10, 0.35 (39%) in optB88-vdW and 0.16 (18%) in RPBE. On average rev-vdW-DF2 put the 7 from the gas 0.56 eV (77%) too low, the 5 splittings on the surface 0.29 eV (31%) too low and the 3 recombinations 0.28 eV (22%) too high. In rev-vdW-DF2, 29 differences between them of over 0.2 eV (0.87 on average) were 58% off, and 86% had the right sign. So rev-vdW-DF2 missed our pass mark (0.2 eV and 25%, with differences under 50% off and 85% right in sign). RPBE met it. Trends between faces are barely tested. No measured case had a halogen, a precursor or a large ligand, or was on Mo or a silicide.", "That check is of clean faces. Among spectators only two values were checked, water's binding among O on Ru and CO's barrier to burning among O on Rh (with 0.44 of a layer, against the measured 0.5), and the mean absolute error was 0.18 eV (20% of the mean size) in rev-vdW-DF2, 0.33 (37%) in r²SCAN+rVV10, 0.18 (21%) in optB88-vdW and 0.27 (30%) in RPBE. These are too few for a pass.", "A lower arrangement may exist. A fragment that is no step's reactant has seldom had such a start.", "Of 161 random states and tops on covered faces, a search twice as long from another seed found one lower by over 0.1 eV for 29 (18%), by 1.12 eV at most, and only a higher one for 25. It found one for 1 of the 2 that had none.", "In 14 random cases with no spin in the narrower cells, VASP's r²SCAN+rVV10 gave the saddles' heights over their two ends within 0.008 eV of this program's on average (1.0% of their mean size), and 0.04 eV at worst."], "outcome": "The top is a saddle that was converged on DFT's forces, with a negative curvature along its mode. DFT relaxations from its two sides gave the structures before and after it. Those could stop at 0.05 eV/Å, so either may be a shelf and no true minimum.", "top_above_the_reactants_eV": {"covered": {"rev-vdW-DF2": 0.11, "r²SCAN+rVV10": 0.13, "optB88-vdW": 0.11, "RPBE": 0.1, "range": "0.03 eV, 27% of their mean size (0.02 eV without RPBE)"}, "clean": {"rev-vdW-DF2": 0.4, "r²SCAN+rVV10": 0.36, "optB88-vdW": 0.42, "RPBE": 0.35}}, "top_above_the_free_molecule_eV": {"covered": {"rev-vdW-DF2": -1.89, "r²SCAN+rVV10": -1.96, "optB88-vdW": -1.79, "RPBE": -1.42, "range": "0.54 eV, 31% of their mean size (0.17 eV without RPBE)", "signs": "agree"}, "clean": {"rev-vdW-DF2": -2.57, "r²SCAN+rVV10": -2.82, "optB88-vdW": -2.39, "RPBE": -2.09}}, "top_above_the_products_eV": {"covered": {"rev-vdW-DF2": 0.47, "r²SCAN+rVV10": 0.49, "optB88-vdW": 0.47, "RPBE": 0.46, "range": "0.03 eV, 6% of their mean size (0.02 eV without RPBE)"}, "clean": {"rev-vdW-DF2": 0.59, "r²SCAN+rVV10": 0.65, "optB88-vdW": 0.59, "RPBE": 0.55}}, "reaction_energy_eV": {"covered": {"rev-vdW-DF2": -0.36, "r²SCAN+rVV10": -0.36, "optB88-vdW": -0.36, "RPBE": -0.36, "range": "0.00 eV, 0% of their mean size (0.00 eV without RPBE)", "signs": "agree"}, "clean": {"rev-vdW-DF2": -0.2, "r²SCAN+rVV10": -0.29, "optB88-vdW": -0.17, "RPBE": -0.19}}, "rise_of_the_top_from_the_clean_face_eV": {"rev-vdW-DF2": 0.68, "r²SCAN+rVV10": 0.86, "optB88-vdW": 0.6, "RPBE": 0.67, "range": "0.26 eV, 37% of their mean size (0.26 eV without RPBE)", "signs": "agree"}, "rates": {"about": "By transition-state theory, at kT/h over the highest in free energy of the top and the two sides, with no tunnelling, diffusion or count of equivalent paths. Where two fragments meet, a constant is per site, and is to be multiplied by both coverages. The adsorbate's atoms vibrate harmonically on a rigid slab, with imaginary modes and those under 50 cm⁻¹ raised to that, which understates the entropy of what is loosely bound. They leave out the layer's own vibrations and the entropy of its arrangements.", "°C": [200, 300, 400], "forward": {"rev-vdW-DF2_zero_point_change_to_the_top_eV": -0.07, "rev-vdW-DF2_prefactor_over_the_top_at_300_°C_per_s": "8.7e+12", "log10_rate_constant_per_s": {"rev-vdW-DF2": [12.5, 12.6, 12.7], "r²SCAN+rVV10": [12.3, 12.5, 12.6], "optB88-vdW": [12.5, 12.6, 12.7], "RPBE": [12.6, 12.7, 12.8], "range": [0.3, 0.2, 0.2], "range_without_RPBE": [0.2, 0.1, 0.1]}}, "backward": {"rev-vdW-DF2_zero_point_change_to_the_top_eV": -0.03, "rev-vdW-DF2_prefactor_over_the_top_at_300_°C_per_s": "4.7e+12", "log10_rate_constant_per_s": {"rev-vdW-DF2": [7.9, 8.8, 9.3], "r²SCAN+rVV10": [7.7, 8.6, 9.2], "optB88-vdW": [8.0, 8.8, 9.4], "RPBE": [8.0, 8.9, 9.4], "range": [0.3, 0.3, 0.2], "range_without_RPBE": [0.3, 0.2, 0.2]}}, "from_the_gas": {"about": "Of an ideal gas that is trapped at every collision, and then either leaves or takes this step, on 15 sites a nm².", "collisions_per_site_and_s_at_10_Pa": [22000.0, 20000.0, 18000.0], "log10_chance_per_collision": {"rev-vdW-DF2": [0.0, 0.0, 0.0], "r²SCAN+rVV10": [0.0, 0.0, 0.0], "optB88-vdW": [0.0, 0.0, 0.0], "RPBE": [0.0, 0.0, 0.0], "range": [0.0, 0.0, 0.0], "range_without_RPBE": [0.0, 0.0, 0.0]}}}, "in_rev-vdW-DF2": {"apart": {"BH3*": "B to 2 B; H to 1 B", "BH2*": "B to 3 B", "H*": "H to 1 B"}, "along_the_path": {"before": {"eV_against_the_top_on_the_structures_mesh": -0.01, "parting_B1–H2_Å": 1.45, "bonded": "B to 2 B; H to 1 B"}, "top": {"eV_against_the_top_on_the_structures_mesh": 0.0, "parting_B1–H2_Å": 1.61, "bonded": "B to 2 B; H to 1 B"}, "after": {"eV_against_the_top_on_the_structures_mesh": -0.33, "parting_B1–H2_Å": 2.61, "bonded": "B to 2 B; H to 2 B"}}, "at_the_top": {"bonds_to_the_slab_Å": {"B1–B(l)": [1.74, 1.89], "H2–B(l)": [1.3]}, "own_bonds_Å": {"B1–H3": 1.2, "B1–H4": 1.21}, "bader_charge_e": -0.18, "bader_charges_e": {"B1": 1.29, "H2": -0.38, "H3": -0.56, "H4": -0.53}, "work_function_eV": {"the_layer_alone": 5.95, "with_it": 5.85}, "wavenumbers_cm-1": "325i 201 283 539 607 678 807 891 1082 1902 2474 2594", "structure_Å": "B1 0.00 0.00 3.04; H2 0.72 1.44 2.88; H3 -0.89 0.21 3.81; H4 1.03 -0.52 3.41; B(l) 0.14 1.34 1.72; B(l) -0.14 -0.37 1.35"}}, "doubts": ["Some of these results are doubtful; see the notes after them."], "notes_on_the_results": {"doubts": ["In rev-vdW-DF2 2 of 5 starts of BH2* didn't stay as they were. The lowest of those became BH* + H*, 0.57 eV below the given state, which may be short-lived."]}, "run_times": ["a search for a fragment's layers with the learned potential PET-MAD (90 atoms): 1,291 s on 16 vCPUs (AMD EPYC).", "anneals by molecular dynamics, and relaxations with a learned potential, and not DFT (90 atoms): 108 s on one shared H100.", "relaxations with a learned potential, and not DFT (90 atoms): 1 s on one shared H100.", "rev-vdW-DF2 relaxation of a slab in our DFT code, 4 runs (90 atoms): 45 to 67 s each on 16 vCPUs (AMD EPYC).", "rev-vdW-DF2 single point on a slab in our DFT code, with a search for lower electronic states, 4 runs (90 to 94 atoms): 34 to 1,590 s each on 16 vCPUs (AMD EPYC, Intel Xeon).", "a search for a fragment's poses with the learned potential PET-MAD (94 atoms): 227 s on 16 vCPUs (Intel Xeon).", "a search for a step's saddles with the learned potential PET-MAD (94 atoms): 314 s on 16 vCPUs (AMD EPYC).", "rev-vdW-DF2 search for a saddle and its ends in our DFT code, with the learned potential PET-MAD choosing the steps (94 atoms): 2,123 s on 16 vCPUs (Intel Xeon).", "r²SCAN+rVV10 single point on a slab in our DFT code, with a search for lower electronic states, 2 runs (90 to 94 atoms): 202 to 268 s each on 16 vCPUs (AMD EPYC, Intel Xeon).", "optB88-vdW single point on a slab in our DFT code, with a search for lower electronic states, 2 runs (90 to 94 atoms): 66 to 79 s each on 16 vCPUs (AMD EPYC, Intel Xeon).", "RPBE single point on a slab in our DFT code, with a search for lower electronic states, 2 runs (90 to 94 atoms): 67 to 146 s each on 16 vCPUs (Intel Xeon).", "rev-vdW-DF2 force constants of an adsorbate by finite differences in our DFT code (94 atoms): 1,514 s on 16 vCPUs (Intel Xeon)."]}